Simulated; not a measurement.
{"formula": "Y3CoC4", "space_group": "Immm", "property": "Bader charges", "method": {"name": "r²SCAN, with Bader's analysis of the density", "program": "our DFT code", "known_error": "In our tests on over 100 crystals, our DFT code's and VASP's mean charges of an element differed by 0.01 e in the median, and by about 0.3 e at most, in perchlorates, where our DFT code's match a calculation with all the electrons."}, "notes": ["Sites are numbered by element in the order of the structure's list, and are given only where an element's atoms differ by 0.05 e or more.", "A Bader charge is not an oxidation state: in a salt it's usually smaller, and in an alloy it also counts how the atoms share the space.", "Our own script averages the atoms' charges, and gives any maximum of the density on a bond between two like atoms of a non-metal or metalloid to those atoms.", "Electrons between the atoms, as in an electride, count as an atom's unless the density has a maximum there.", "The remaining notes are on the crystal's structure and ground state.", "r²SCAN puts the magnetic metals Cr, Fe and Co too low in energy beside many of their compounds, so one that has been made can seem unstable, most of all where that element is among its competing phases."], "caution": "The crystal's structure or ground state is in some doubt; see the notes after the results.", "values": {"mean_charges_e": {"Y": 1.71, "Co": -0.11, "C": -1.26}, "charges_of_unlike_sites_e": {"Y1": 1.67, "Y2": 1.73}, "mean_basin_volumes_Å3": {"Y": 14.0, "Co": 15.0, "C": 13.4}}, "structure": {"cell": {"a": 3.646, "b": 4.664, "c": 13.023}, "sites": [["Y", "2a", 0, 0, 0], ["Y", "4j", 0.5, 0, 0.3179], ["Co", "2c", 0.5, 0.5, 0], ["C", "8l", 0, 0.3488, 0.3725]], "relaxed_in": "r²SCAN", "starting_structure": "a calculated one from the Alexandria database"}, "ground_state": {"method": "r²SCAN", "program": "our DFT code", "energy_above_hull_meV_per_atom": 113, "magnetic_order": "antiferromagnetic"}, "notes_on_the_results": {"notes": ["The remaining notes are on the crystal's structure and ground state.", "Only some starts reach its moments, and DFT often gives such a metal moments that the real one lacks, so this one's may not be real."]}, "run_times": {"this_property": ["Our DFT code, r²SCAN single point with Bader charges (16 atoms, 432 k-points, spin-polarised): 87 s on 16 vCPUs (Intel Xeon)."]}}